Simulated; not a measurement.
{"formula": "SiC", "space_group": "F-43m", "property": "a dopant's or impurity's charge states, levels and formation energy", "of": {"defect": "As on Si's site"}, "series": ["Guests on Si's site in SiC (F-43m)", "As on Si's site in different crystals"], "results": {"r²SCAN": {"method": {"name": "r²SCAN supercell at one k-point, searched from several starting structures in PBEsol, corrected for its size, and set against HSE06's band edges, with the energies of the states that are stable or nearly so from a larger supercell of 144 atoms", "program": "VASP 6.6.1 for the supercells and the alignment of the band edges, and our DFT code for the host's permittivities, gap in HSE06 and competing phases, with our own scripts for the search, the relaxations and the size correction", "known_error": "As it's run here, 16 levels of single donors were 0.12 eV from measured ones on average, or 39% of their mean depth. It gave no value for 4 more, which may be the harder ones. The tests of the method as it's run here weren't blind: the calculation, and our rules for which values count, were refined after results on those cases had been seen, though nothing was fitted to them. With earlier builds and no larger supercell, a blind test missed our pass mark on 20 donors, whose depths were 0.15 eV from measured ones on average (75% of the mean depth). Formation energies were checked only for 8 interstitial 3d metals in Si, and were 0.43 eV (16%) from measured ones on average, and mostly too low.", "formation_energies": "They are VASP's, all shifted by under 0.01 eV, which is our DFT code's difference from it on single points at a charge of +1, each with its own elements. That is because VASP's PAW files here are lighter."}, "values": {"host_band_gap_in_HSE06_eV": 2.23, "stable_charges": [1, 0], "further_charges_may_be_stable": true, "transition_levels": [{"charges": "+1/0", "rests_on": "a hydrogen-like model with r²SCAN's band mass", "above_valence_band_eV": 2.19, "below_conduction_band_eV": 0.04, "kind": "shallow donor"}], "formation_energy_with_fermi_level_at_valence_band_top_eV": {"+1": 0.07, "0": 2.25}, "formation_energy_with_fermi_level_in_mid_gap_eV": 1.18, "growth_for_these_energies": {"favours_the_defect": "most", "chemical_potentials_from_elements_at_0_K_eV": {"As": 0.0, "Si": -0.59}, "in_equilibrium_with": ["elemental As", "elemental C"]}}, "bader_charges": {"method": "Bader's partition of r²SCAN's density in our DFT code, on VASP's structures and spins, in units of e. They are usually much smaller than formal charges.", "by_the_cell's_charge": {"+1": {"guest": 1.38, "atom_that_it_replaces": 2.89, "nearest_neighbours": [{"element": "C", "count": 4, "mean_charge": -2.36, "in_the_perfect_crystal": -2.89}]}}}, "second_code": {"method": "Our DFT code repeated the stable states in r²SCAN as single points on VASP's structures and spins, with its own PAW files and its own energies of the elements. It then searched each for a lower electronic state, with the spin free and the atoms held. The structures, the band edges, any change in a larger supercell and any hydrogen-like estimate are taken from the first calculation, so those aren't checked.", "formation_energy_from_the_elements_in_mid_gap": {"VASP_eV": 1.77, "dft_eV": 1.77, "difference_as_percent": 0.0}, "search_by_charge": {"+1": "It found no state more than 0.05 eV lower."}}}, "HSE06": {"method": {"name": "HSE06 supercell at one k-point, with the atoms relaxed from where r²SCAN left them after a search in PBEsol, and corrected for its size, with r²SCAN's changes of energy in a larger supercell of 144 atoms", "program": "Our DFT code, after the semilocal runs in VASP 6.6.1, with our own scripts for the search, the relaxations and the size correction", "known_error": "As it's run here, 19 levels of single donors were 0.10 eV from measured ones on average, or 32% of their mean depth. It gave no value for 1 more, which may be the harder ones. The tests of the method as it's run here weren't blind: the calculation, and our rules for which values count, were refined after results on those cases had been seen, though nothing was fitted to them. With an earlier build of VASP, no larger supercell and the atoms held, a blind test missed our pass mark on 20 donors, whose depths were 0.13 eV from measured ones on average (59% of the mean depth)."}, "values": {"host_band_gap_eV": 2.23, "stable_charges": [1, 0], "further_charges_may_be_stable": true, "transition_levels": [{"charges": "+1/0", "rests_on": "a hydrogen-like model with r²SCAN's band mass", "above_valence_band_eV": 2.19, "below_conduction_band_eV": 0.04, "kind": "shallow donor"}]}}, "DD-RSH-CAM": {"method": {"name": "DD-RSH-CAM supercell at one k-point, with the atoms relaxed from where r²SCAN left them after a search in PBEsol, and corrected for its size, with r²SCAN's changes of energy in a larger supercell of 144 atoms", "program": "Our DFT code, after the semilocal runs in VASP 6.6.1, with our own scripts for the search, the relaxations and the size correction", "known_error": "As it's run here, 20 levels of single donors were 0.15 eV from measured ones on average, or 50% of their mean depth, and mostly too deep. The tests of the method as it's run here weren't blind: the calculation, and our rules for which values count, were refined after results on those cases had been seen, though nothing was fitted to them. With an earlier build of VASP, no larger supercell and the atoms held, a blind test missed our pass mark on 17 donors, whose depths were 0.19 eV from measured ones on average (79% of the mean depth)."}, "values": {"host_band_gap_eV": 2.44, "stable_charges": [1, 0], "further_charges_may_be_stable": true, "transition_levels": [{"charges": "+1/0", "rests_on": "a hydrogen-like model with r²SCAN's band mass", "above_valence_band_eV": 2.4, "below_conduction_band_eV": 0.04, "kind": "shallow donor"}]}}}, "agreement": "The functionals r²SCAN, HSE06 and DD-RSH-CAM agree that this defect can turn positive (a donor level), and that it is stable at a charge of +1 and 0. A level counts here however deep it is, and needn't dope the crystal. Further charges may be stable in each. The one level that can be compared is (+1/0): r²SCAN, HSE06 and DD-RSH-CAM make it shallow by the same hydrogen-like model, and differ by under 1% of the gap. These results aren't independent: the hybrids start from r²SCAN's structures and spins, or from each other's, and try no other charge, and r²SCAN takes HSE06's band edges.", "formation_energy_from_the_elements_in_mid_gap": {"about": "The guest comes from its element at 0 K, and any atom that it replaces returns to its own, so no compound limits their chemical potentials. The Fermi level is in the middle of HSE06's gap, and each method has its own lowest charge there. The elements have r²SCAN's structures and magnetic orders in each method, but for weak moments and moves worth under 0.05 eV, and any change that r²SCAN found in a larger supercell is added in each. Unless it's noted otherwise, the r²SCAN and rev-vdW-DF2 values are VASP's, shifted by our DFT code's difference from it on single points in r²SCAN. The HSE06 value comes from the same code and supercells as its levels, with no dispersion forces. The rev-vdW-DF2 value comes from single points in VASP on r²SCAN's structures and spins, at each charge within 0.5 eV of the lowest in r²SCAN. HSE06's and rev-vdW-DF2's formation energies haven't been checked against measurements.", "r²SCAN": {"program": "VASP, shifted towards our DFT code", "charge": 1, "energy_eV": 1.77}, "HSE06": {"program": "our DFT code", "charge": 1, "energy_eV": 1.74, "by_charge_with_fermi_level_at_valence_band_top_eV": {"+1": 0.62}}, "rev-vdW-DF2": {"program": "VASP, shifted towards our DFT code", "charge": 1, "energy_eV": 1.85}, "agreement": {"on_the_sign": "they agree", "spread_eV": 0.11, "spread_as_percent_of_the_mean_size": 6}}, "explaining_quantities": {"about": "These are for the first supercell, and the charges that came out stable, except those whose energy is only an estimate. Each functional relaxes from the last one's structure, and stops once it's predicted to gain under 8 meV more (16 in r²SCAN, after its first step), so distances may be a few hundredths of an Å off its own minimum, or still the last one's. One k-point can split bonds that should be equal, by as much as 6% for a soft centre in a narrow gap, and so a splitting of that size doesn't show a real distortion. A guest's move off its site may be false too. Orbitals are Kohn–Sham ones at the supercell's one k-point, which misses the band edges, and count from that functional's own valence-band top with no correction for the cell's charge, so they aren't transition levels. The nearest atoms needn't all be bonded.", "host_band_edges_on_r²SCAN's_structure_with_the_mean_potentials_aligned": {"r²SCAN": {"valence_band_top_eV": 0.0, "conduction_band_bottom_eV": 1.72}, "HSE06": {"valence_band_top_eV": -0.49, "conduction_band_bottom_eV": 1.74}}, "host_static_permittivity_in_r²SCAN_principal_values": [9.9, 9.9, 9.9], "r²SCAN": {"moments_and_shares": "within VASP's atomic spheres", "nearest_atoms_of_the_replaced_atom_Å": {"C": [1.89, 1.89, 1.89, 1.89]}, "by_charge": {"+1": {"no_atom_moved_in_this_functional": true, "nearest_atoms_Å": {"C": [1.93, 1.93, 1.93, 1.93]}, "guest_off_its_site_Å": 0.0, "largest_move_of_a_host_atom_Å": 0.05, "the_cell's_moment_μB": 0, "highest_filled_orbital": {"eV": -0.19, "percent_on_the_guest": 1}, "lowest_empty_orbital": {"eV": 2.33, "percent_on_the_guest": 5}}}}, "HSE06": {"moments_and_shares": "Hirshfeld's and Voronoi's, in our DFT code", "nearest_atoms_of_the_replaced_atom_Å": {"C": [1.89, 1.89, 1.89, 1.89]}, "by_charge": {"+1": {"nearest_atoms_Å": {"C": [1.92, 1.92, 1.92, 1.92]}, "guest_off_its_site_Å": 0.0, "largest_move_of_a_host_atom_Å": 0.04, "the_cell's_moment_μB": 0, "highest_filled_orbital": {"eV": -0.2, "percent_on_the_guest": 0}, "lowest_empty_orbital": {"eV": 2.87, "percent_on_the_guest": 2}}}}, "DD-RSH-CAM": {"moments_and_shares": "Hirshfeld's and Voronoi's, in our DFT code", "nearest_atoms_of_the_replaced_atom_Å": {"C": [1.89, 1.89, 1.89, 1.89]}, "by_charge": {"+1": {"no_atom_moved_in_this_functional": true, "nearest_atoms_Å": {"C": [1.93, 1.93, 1.93, 1.93]}, "guest_off_its_site_Å": 0.0, "largest_move_of_a_host_atom_Å": 0.05, "the_cell's_moment_μB": 0, "highest_filled_orbital": {"eV": -0.21, "percent_on_the_guest": 0}, "lowest_empty_orbital": {"eV": 3.1, "percent_on_the_guest": 2}}}}}, "structure": {"host": {"relaxed_in": "r²SCAN", "relaxed_by": "our DFT code", "cell": {"a": 4.357}, "sites": [["Si", "4a", 0, 0, 0], ["C", "4c", 0.25, 0.25, 0.25]], "starting_structure": "a measured one from the Crystallography Open Database"}, "defect_in_r²SCAN": {"supercell_vectors_Å": [[0.0, -4.357, 8.713], [8.713, 0.0, 4.357], [-4.357, 8.713, 0.0]], "the_16_nearest_atoms_from_the_guest_by_charge_Å": {"+1": [["C", 1.11, 1.11, 1.11], ["C", -1.12, -1.11, 1.11], ["C", 1.11, -1.11, -1.12], ["C", -1.11, 1.11, -1.12], ["Si", -0.01, -2.2, -2.2], ["Si", 2.2, -0.01, 2.2], ["Si", -0.01, 2.2, 2.2], ["Si", -2.2, 0.01, 2.2], ["Si", -2.2, -2.2, -0.01], ["Si", 0.01, -2.2, 2.2], ["Si", 2.2, -2.2, 0.01], ["Si", -2.2, 2.2, 0.01], ["Si", 0.01, 2.2, -2.2], ["Si", 2.2, 0.01, -2.2], ["Si", 2.2, 2.2, -0.01], ["Si", -2.2, -0.01, -2.2]]}}}, "notes": {"on all the methods": ["Charges from +1 to −1 were calculated, in a supercell of 72 atoms whose images lie 9.7 Å apart. There, at one mean-value k-point, away from Γ, VASP relaxed 13 defect structures with PBEsol, and then, with r²SCAN, the best at each charge that the defect held. A relaxation stops, often at its first step in the second functional, once it is predicted to gain under 4 meV more in the first or 8 meV in the second (16 after its first step), and that gain is counted. One that runs out of steps may have up to 50 meV left. The size correction (after Kumagai and Oba) uses a static permittivity of 9.9. Of the structures in PBEsol, 4 began from random distortions, at a charge of +1. Where PBEsol left other forms near the best there, the lowest few were relaxed in r²SCAN too. That stage found no clearly lower state that is counted.", "At a charge of −1 the extra electrons spread widely from each of the search's usual starting structures that settled in PBEsol, whose conduction band lies too low. So three distorted starting structures were relaxed again at a k-point where that band lies 0.87 eV higher. None gave a settled structure with those electrons localised in the gap. A DX centre isn't ruled out.", "Only the nearest neighbours are listed, so longer bonds may be left out.", "Every value leaves out spin–orbit coupling, which in r²SCAN hardly changes the host's gap.", "The host was relaxed with its symmetry kept. On a coarser k-mesh that both codes took, VASP's gap with the supercell's PAW files differs from our DFT code's in HSE06 by +0.004 eV (+0.2%), and in DD-RSH-CAM by +0.025 eV (+1.0%).", "DD-RSH-CAM's share of exact exchange comes from the electronic permittivity in r²SCAN, and wasn't made self-consistent. Fitted to the screening in the random-phase approximation on r²SCAN's bands, its inverse range is 1.45 Å⁻¹.", "The search can still miss a lower structure. In 91 settled defects of a random sample, twelve further random starting structures at each charge that they held lowered the least energy at some Fermi level by over 0.1 eV in 11, in r²SCAN's first supercell. The median of those falls was 0.4 eV (17% of the gap), and the largest 1.9 eV. Counting unstable charges too, 27 of 424 states fell by over 0.1 eV. This record's values include no such further random structures.", "To scale any error here, 0.1 eV is 4.5% of this crystal's gap in HSE06. The tests and other runs of ours that the methods' notes cite mostly used earlier builds of the programs."], "on r²SCAN": ["Aligned by the mean electrostatic potential, HSE06's valence-band top lies 0.49 eV below r²SCAN's, and its conduction-band bottom 0.01 eV above r²SCAN's, whose gap is 1.72 eV with the supercell's settings. Unless it is said below, a deep level stays put while those edges move, so its depth changes by that edge's shift.", "With r²SCAN, VASP also relaxed the states that are stable or nearly so in a larger supercell, of 144 atoms whose images lie 12.7 Å apart, and corrected them likewise. That changed their energies by −0.01 eV at +1. The results include those changes, while the structures are the first cell's. Any other charge takes the change of the nearest one that was repeated. Counting from the valence-band top, the first cell alone gave (+1/0) shallow, about 0.041 eV from the conduction-band bottom by a hydrogen-like model.", "The level (+1/0) is shallow: no deeper state of its electron was found by a search that began in PBEsol, and a hydrogen-like model with a calculated band mass of 0.29 free-electron masses binds it by roughly 0.041 eV.", "At a charge of +1, it has 4 C at 1.93 Å, where Si had 4 C at 1.89 Å.", "The chemical potentials rest on energies at 0 K in r²SCAN, by our DFT code, of the elements, the host and any competing phases, each relaxed within its symmetry and searched for lower magnetic states in small cells. Those phases were picked from lists of known and predicted crystals by earlier calculations and learned potentials' estimates, so one may have been missed. Unmeasured cells that seem to be only the host with a little of the guest weren't counted."], "on HSE06": ["Our DFT code then relaxed the perfect cell and two of the defect's structures in HSE06, on the same lattice. The perfect cell's atoms hardly moved. The valence-band top is the perfect cell's highest level, moved by HSE06's step from its k-point to the true top, and the gap of 2.2 eV is HSE06's by our DFT code.", "At each structure's end our DFT code searched for a lower electronic state, with the net spin free. The atoms were held in that search, so it can miss a state that is lower only once they have moved. For the states that count it found none more than 0.03 eV lower.", "With r²SCAN, VASP also relaxed the states that are stable or nearly so in a larger supercell, of 144 atoms whose images lie 12.7 Å apart, and corrected them likewise. That changed their energies by −0.01 eV at +1. HSE06 wasn't run in that cell, and its energies at those charges are given the same changes. Any other charge takes the change of the nearest one that was repeated.", "As the Fermi level rises through the gap, the defect's charge goes from +1 to 0. (+1/0) is shallow: no deeper state of its electron was found, and a hydrogen-like model with a calculated band mass of 0.29 free-electron masses binds it by roughly 0.041 eV. No negative state was found to be stable in the gap.", "Counting from the valence-band top, the study from r²SCAN's energies, in the same gap, has (+1/0) shallow, about 0.041 eV from the conduction-band bottom by a hydrogen-like model.", "At a charge of +1, it has 4 C at 1.92 Å, where Si had 4 C at 1.89 Å.", "In HSE06 some of the charge is in a band at a charge of 0, so that state is left out.", "The defect's own relaxation in HSE06 gained 0.00 eV at +1.", "These further numbers aren't settled. A state at a charge of 0 isn't counted, since some of the charge is in a band. If it is counted, then by HSE06's own states, at +1 and 0, (+1/0) lies 0.32 eV inside the conduction band. The energy of so spread an electron depends on the cell. At its one k-point, the perfect crystal's lowest empty level lies 0.73 eV above the conduction-band bottom, and the electron gains up to 0.18 eV by exchange with itself.", "A shallow level's depth isn't the hybrid's own, since the model takes the mass and permittivity that the study in r²SCAN used."], "on DD-RSH-CAM": ["Our DFT code then relaxed the perfect cell and two of the defect's structures in DD-RSH-CAM, on the same lattice. The perfect cell's atoms hardly moved. The valence-band top is the perfect cell's highest level, moved by DD-RSH-CAM's step from its k-point to the true top, and the gap of 2.4 eV is DD-RSH-CAM's by our DFT code. DD-RSH-CAM's share of exact exchange falls from 100% at short range to 15% at long range, which is the inverse of the crystal's electronic permittivity, and is half way between at 0.3 Å.", "At each structure's end our DFT code searched for a lower electronic state, with the net spin free. The atoms were held in that search, so it can miss a state that is lower only once they have moved. For the states that count it found none more than 0.03 eV lower.", "With r²SCAN, VASP also relaxed the states that are stable or nearly so in a larger supercell, of 144 atoms whose images lie 12.7 Å apart, and corrected them likewise. That changed their energies by −0.01 eV at +1. DD-RSH-CAM wasn't run in that cell, and its energies at those charges are given the same changes. Any other charge takes the change of the nearest one that was repeated.", "As the Fermi level rises through the gap, the defect's charge goes from +1 to 0. (+1/0) is shallow: no deeper state of its electron was found, and a hydrogen-like model with a calculated band mass of 0.29 free-electron masses binds it by roughly 0.041 eV. No negative state was found to be stable in the gap.", "Counting from the valence-band top, the study from r²SCAN's energies, in HSE06's gap of 2.2 eV, has (+1/0) shallow, about 0.041 eV from the conduction-band bottom by a hydrogen-like model.", "At a charge of +1, it has 4 C at 1.93 Å, where Si had 4 C at 1.89 Å.", "In DD-RSH-CAM some of the charge is in a band at a charge of 0, so that state is left out.", "The defect's own relaxation in DD-RSH-CAM gained 0.00 eV at +1.", "These further numbers aren't settled. A state at a charge of 0 isn't counted, since some of the charge is in a band. If it is counted, then by DD-RSH-CAM's own states, at +1 and 0, (+1/0) lies 0.18 eV inside the conduction band. The energy of so spread an electron depends on the cell. At its one k-point, the perfect crystal's lowest empty level lies 0.74 eV above the conduction-band bottom, and the electron gains up to 0.31 eV by exchange with itself.", "A shallow level's depth isn't the hybrid's own, since the model takes the mass and permittivity that the study in r²SCAN used."]}, "run_times": ["HSE06 single point, with a search for lower states, in our DFT code (72 atoms): 85 s on 8 vCPUs (AMD EPYC).", "HSE06 relaxation, with a search for lower states, in our DFT code (72 atoms): 34 s on 8 vCPUs (AMD EPYC).", "HSE06 band edges of the host in our DFT code (2 atoms): 5 s on 16 vCPUs (AMD EPYC).", "HSE06 relaxation, with a search for lower states, in our DFT code, 2 runs (72 atoms): 15 to 20 s each on one H200.", "DD-RSH-CAM single point, with a search for lower states, in our DFT code (72 atoms): 107 s on 8 vCPUs (AMD EPYC).", "DD-RSH-CAM relaxation, with a search for lower states, in our DFT code (72 atoms): 48 s on 8 vCPUs (AMD EPYC).", "DD-RSH-CAM band edges of the host in our DFT code (2 atoms): 7 s on 16 vCPUs (AMD EPYC).", "DD-RSH-CAM relaxation, with a search for lower states, in our DFT code, 2 runs (72 atoms): 21 to 22 s each on one H200.", "HSE06 single point of a reference in our DFT code, 2 runs (2 atoms): 7 to 54 s each on 8 vCPUs (AMD EPYC).", "r²SCAN single point, with a search for lower states, in our DFT code, 2 runs (72 atoms): 23 to 36 s each on 8 vCPUs (AMD EPYC).", "r²SCAN single point of a reference in our DFT code, 2 runs (2 atoms): 2 to 5 s each on 8 vCPUs (AMD EPYC)."]}